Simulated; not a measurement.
{"property": "core-level binding energies and their shifts (XPS)", "surface": "α-cristobalite SiO₂(101) with 4.9 single silanols per nm²", "species": "What this step leaves on the surface.", "step": "First ligand exchange, on α-cristobalite SiO₂(101) with 4.9 single silanols per nm²: VOCl₃ binds at O–H and loses Cl as HCl", "equation": "O–H* + VOCl₃ → O–VOCl₂* + HCl", "notation": "A star marks what is bound to the surface.", "molecules": ["VOCl₃, trichlorooxovanadium", "HCl, hydrogen chloride"], "structure_from": "r²SCAN+rVV10 in our DFT code relaxed it, after a search with a learned potential. In that functional the step's energy is -0.22 eV, where a negative one is downhill. That doesn't show that the step occurs, and the product may have lower forms.", "series": ["Core levels after a step on several surfaces: VOCl₃ binds at X–H and loses Cl as HCl, changing the surface", "Core levels after a step on α-cristobalite SiO₂(101) with 4.9 single silanols per nm²: MOCl₃ binds at O–H and loses Cl as HCl, changing the central atom M", "Core levels after a step on α-cristobalite SiO₂(101) with 4.9 single silanols per nm²: VOL₃ binds at O–H and loses L as HL, changing the ligand L", "Core levels after a step on α-cristobalite SiO₂(101) with 4.9 single silanols per nm²: a precursor of V binds at O–H and loses Cl as HCl, changing the rest of the precursor"], "slab": "The slab was cut from the bulk crystal, with two sheets of tetrahedra. Its lowest layers are held at the bulk's places, and their cut bonds are capped with H. Its top was annealed with the learned potential PET-MAD-S 1.6, and r²SCAN+rVV10 then chose among several forms. Here its cell has 65 O, 32 Si, 15 H, V and 2 Cl in all, on 1.63 nm², which makes 0.61 of the added species per nm².", "definition": "A binding energy is the energy that takes one electron out of that atom's core shell, with the other electrons relaxed and the nuclei held, as in the main line of an X-ray photoelectron spectrum (XPS). It counts from the clean face's vacuum level, with the substrate's own lines held where they are on the clean face, as spectra are aligned in practice. A measured spectrum counts from the sample's Fermi level, and so lies several eV lower, so it's the distances between the lines here, the substrate's included, that compare with one. A shift is this line less the other, so that a positive one is a higher binding energy. Its initial-state part is the change in the depth of the shell's Kohn–Sham level without a hole, and its final-state part is the rest, which is negative where the hole is better screened. Satellites, multiplets and vibrations are left out.", "method": "Plane-wave PAW DFT in VASP 6.6.1, in r²SCAN, HSE06 and PBEsol, all on that one structure, with a cutoff of 450 eV, real-space projectors, Gaussian smearing of 0.05 eV, the Γ point, and the Coulomb kernel cut off across the vacuum. The PAW files are O, Si_GW, H, V_sv and Cl_GW. Each energy is the difference of two self-consistent total energies, with and without the hole (ΔSCF). The hole is spherical and has no spin, and the rest of the core is frozen. The runs have no spin. The electron leaves the slab. Our own classical correction turns the thin slab, with a hole in every cell, into a thick solid with one hole. It treats the hole as a charge in a layered dielectric (after Komsa and Pasquarello, Phys. Rev. Lett. 110, 095505, 2013), whose permittivity is the slab's own answer to a field in r²SCAN. With a hole the bands' fillings are held, with few or no empty bands, so VASP's warnings of too few bands and of their order are expected. The energy is minimised until a step gains under 3 meV, or for at most 16 steps (twice, if those still gain over 30), in PBEsol from the ground state's orbitals, and then in each other functional from the last one's. That aims at the state which grows out of the ground state, though where the hole pulls an empty level down, electrons can drift into it. Charges are Bader's, from critic2, and count the hole's own. They're only a rough guide to a shift, since a hole makes its atom's basin swell, and the border between two atoms of one element moves easily. So a species' gain of Bader electrons overstates what the hole draws from the slab, most of all where its atom is bonded to the surface. A bond here is a distance within about 0.4 Å of the sum of two covalent radii.", "scale": "The calculation gives only differences, so each functional is made to match one measured line of each element, which no shift depends on: V 2p3/2 at 512.1 eV from the Fermi level in vanadium (as given by the X-Ray Data Booklet), with HSE06 made to match r²SCAN on VOCl3 gas instead; Cl 2p3/2 at 207.39 eV in HCl gas (as given by Beach, 1985); O 1s at 539.9 eV in H2O gas (as given by Ozaki et al., 2016); Si 2p3/2 at 107.1 eV in SiH4 gas (our estimate from the 107.3 eV that Ozaki et al., 2016 give for Si 2p, which we take for the doublet's centre). ", "known_errors": "Our lab check was on OH, water and small molecules on oxides, half of them on TiO₂. r²SCAN missed 14 measured shifts between two lines of one element in one sample by 0.30 eV on average, or 11% of their mean size (HSE06 by 0.31 eV and PBEsol by 0.29 eV), and by 1.1 at most, and had the right sign in 14 of the 14 of 0.2 eV or more. It missed 4 distances between lines of unlike elements by 0.34 eV on average, or 0.16% (HSE06 by 0.26 eV and PBEsol by 0.53 eV), and by 0.5 at most. That met our own marks. It had no case like this one, with such a species on this sort of substrate, so these values' errors may be larger. A transition metal's own line in a compound is less sure: r²SCAN missed 6 measured shifts of Ti, Cr, Fe and Co between gases by 0.45 eV on average, or 18% (HSE06 by 0.30 eV). The scale of V is set in a metallic crystal, and carries over to other materials less well. On such scales r²SCAN's binding energies of gases were off from measurements by -0.1 to +0.1 eV for Sn, -1.2 to -0.3 eV for Ti, -1.1 to -0.3 eV for Cr, +0.3 to +0.4 eV for Fe and +0.2 to +0.9 eV for Co (at most 0.3%), and no other element was tested. A distance between such a line and another element's has that error too, and shifts between like compounds should be surer. On the molecules by which we chose the PAW files, r²SCAN's shifts differed on average from those of all-electron PySCF, whose whole core relaxes, by 0.21 eV for V (5%; 2 molecules; 0.01 eV in the final-state part alone), 0.09 eV for Cl (3%; 7 molecules; 0.03 eV in the final-state part alone), 0.03 eV for O (2%; 8 molecules; 0.05 eV in the final-state part alone) and 0.18 eV for Si (7%; 6 molecules; 0.11 eV in the final-state part alone). In tests on a few insulators and semiconductors, a line moved by 0.03 eV on average and 0.16 at most with the holes twice as far apart, at the same coverage (21 holes, in PBEsol); by 0.03 eV on average and 0.10 at most with a thicker slab (9 holes, in PBEsol); by 0.01 eV on average and 0.08 at most with a finer k-mesh (15 holes, in PBEsol); by 0.03 eV on average and 0.13 at most with a cutoff of 600 eV and exact projectors (9 holes, in r²SCAN). Between our thin slabs of one compound, the distance of the substrate's own lines from each other varies by up to about 0.4 eV (0.7 in SrTiO₃). No shift of a surface species from a free molecule was checked against measurements, and such a one also has the error of the face's vacuum level. The lines are for this coverage, and include the field of the species in the other cells. In three PBEsol tests outside metals, a quarter of the coverage moved a line by 0.14 to 0.37 eV, or 14 to 27% of the species' change to the vacuum level. A line also depends on its structure: bonds 0.02 Å shorter moved one molecule's Hf 4f by 0.22 eV.", "substrate": {"about": "Its own lines are of a hole on one atom near the clean slab's middle, which is only 4 Å under its outermost atoms, moved by their initial-state shifts to the mean of that element's atoms there.", "binding_energy_eV": {"Si 2p3/2": {"r²SCAN": 108.64, "HSE06": 108.69, "PBEsol": 108.4}, "O 1s": {"r²SCAN": 537.97, "HSE06": 537.95, "PBEsol": 537.94}}, "electronic_permittivity_in_the_slab's_middle_in_r²SCAN": 2.2, "change_of_the_vacuum_level_from_the_clean_face's_in_r²SCAN_eV": -0.04}, "lines": [{"line": "V 2p3/2", "atom": "V1", "which_is": "V in Cl2OV, bonded to O and 2 Cl, and to O of the surface", "atoms_like_it_with_itself": 1, "bond_lengths_ang": {"O": [1.57], "Cl": [2.14, 2.16], "surface O": [1.73]}, "height_over_the_clean_face's_outermost_heavy_atom_ang": 1.6, "rerun": "So r²SCAN and HSE06 were run again from r²SCAN's own ground state, which stops sooner, with less of that transfer, and those are the values here. Where a transfer is real, the first value may be the better one. PBEsol's correction for the images takes the new dipole too. At first r²SCAN gave 523.58 eV.", "doubt": "Its energy was slow to settle, probably as electrons drifted into a level that the hole pulls down. So every functional's value may include some or all of that transfer, and a measured line may be split, or lie higher. ", "binding_energy_eV": {"r²SCAN": 523.78, "HSE06": 523.93, "PBEsol": 523.2}, "shifts": [{"from": "free VOCl3's V bonded to O and 3 Cl", "eV": {"r²SCAN": -0.65, "HSE06": -0.5, "PBEsol": -0.72}, "initial-state_part_in_r²SCAN_eV": 0.18, "final-state_part_in_r²SCAN_eV": -0.83}], "in_r²SCAN": {"bader_charge_without_and_with_the_hole_e": [2.07, 1.76], "species'_gain_of_bader_electrons_with_the_hole": 0.47, "correction_for_the_hole's_images_already_included_eV": 2.18}}, {"line": "Cl 2p3/2", "atom": "Cl2", "which_is": "Cl in Cl2OV, bonded to V", "atoms_like_it_with_itself": 2, "bond_lengths_ang": {"V": [2.14]}, "height_over_the_clean_face's_outermost_heavy_atom_ang": 3.1, "binding_energy_eV": {"r²SCAN": 205.55, "HSE06": 205.63, "PBEsol": 205.52}, "shifts": [{"from": "free VOCl3's Cl bonded to V", "eV": {"r²SCAN": -0.69, "HSE06": -0.63, "PBEsol": -0.72}, "initial-state_part_in_r²SCAN_eV": -0.08, "final-state_part_in_r²SCAN_eV": -0.61}], "in_r²SCAN": {"bader_charge_without_and_with_the_hole_e": [-0.44, 0.15], "species'_gain_of_bader_electrons_with_the_hole": 0.21, "correction_for_the_hole's_images_already_included_eV": 2.3}}, {"line": "O 1s", "atom": "O3", "which_is": "O in Cl2OV, bonded to V", "atoms_like_it_with_itself": 1, "bond_lengths_ang": {"V": [1.57]}, "hydrogen_bonds": ["accepted from O, 1.98 Å from the H"], "height_over_the_clean_face's_outermost_heavy_atom_ang": 1.4, "binding_energy_eV": {"r²SCAN": 537.69, "HSE06": 537.85, "PBEsol": 537.72}, "shifts": [{"from": "the substrate's own line", "eV": {"r²SCAN": -0.29, "HSE06": -0.11, "PBEsol": -0.23}, "initial-state_part_in_r²SCAN_eV": 1.16, "final-state_part_in_r²SCAN_eV": -1.45}, {"from": "free VOCl3's O bonded to V", "eV": {"r²SCAN": -0.78, "HSE06": -0.75, "PBEsol": -0.8}, "initial-state_part_in_r²SCAN_eV": -0.06, "final-state_part_in_r²SCAN_eV": -0.72}], "in_r²SCAN": {"bader_charge_without_and_with_the_hole_e": [-0.73, -0.48], "species'_gain_of_bader_electrons_with_the_hole": 0.27, "correction_for_the_hole's_images_already_included_eV": 2.22}}, {"line": "O 1s", "atom": "O4", "which_is": "surface O bonded to Si, and to V of the species", "atoms_like_it_with_itself": 1, "bond_lengths_ang": {"Si": [1.65], "species V": [1.73]}, "height_over_the_clean_face's_outermost_heavy_atom_ang": 0.1, "binding_energy_eV": {"r²SCAN": 537.93, "HSE06": 537.94, "PBEsol": 537.95}, "shifts": [{"from": "the substrate's own line", "eV": {"r²SCAN": -0.04, "HSE06": -0.01, "PBEsol": 0.01}, "initial-state_part_in_r²SCAN_eV": 0.95, "final-state_part_in_r²SCAN_eV": -0.99}], "in_r²SCAN": {"bader_charge_without_and_with_the_hole_e": [-1.25, -0.77], "correction_for_the_hole's_images_already_included_eV": 2.16}}], "agreement_of_the_functionals": {"shifts_whose_sign_they_agree_on": 4, "shifts_whose_sign_they_disagree_on": 0, "other_shifts_within_0.1_eV_of_zero_in_one_or_more": 1, "their_mean_span": "0.12 eV, or 24% of the shifts' mean size"}, "clean_face's_top_atoms'_binding_energies_in_r²SCAN_eV": ["O bonded to H and Si, 0.3 Å deep: 538.52", "O bonded to 2 Si, 1.3 Å deep: 538.13", "O bonded to 2 Si, 1.9 Å deep: 538.04", "O bonded to 2 Si, 2.9 Å deep: 537.98"], "structure": {"about": "In Å, with z along the outward normal. The atoms with lines are numbered, and the rest of the species and the slab's nearest atoms follow.", "cell_ang": [[12.857, 0.0, 0.0], [-2.052, 12.692, 0.0], [0.0, 0.0, 22.0]], "atoms": ["V1 0.00 0.00 0.00", "Cl2 1.41 0.64 1.47", "O3 -1.04 1.16 -0.22", "O4 0.84 -0.31 -1.49", "Cl -1.03 -1.76 0.69", "Si 1.02 0.33 -3.00", "H -2.47 2.22 -1.08", "O 2.28 1.32 -2.91", "H -2.81 -1.27 -1.13", "O -0.33 1.13 -3.35", "O 1.21 -0.86 -4.06", "O -3.11 2.80 -1.51", "O -2.76 -0.73 -1.92"]}, "run_times": ["the ground state of a slab in VASP, in PBEsol and then r²SCAN and then HSE06, with its answer to a field (115 atoms): 1,236 s on 16 vCPUs (Intel Xeon).", "a core hole of a slab in VASP, in PBEsol and then r²SCAN and then HSE06, 4 runs (115 atoms): 676 to 1,036 s each on 16 vCPUs (AMD EPYC, Intel Xeon).", "a core hole of a slab in VASP, in r²SCAN and then HSE06 (115 atoms): 994 s on 16 vCPUs (Intel Xeon)."]}